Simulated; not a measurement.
{"formula": "MgMo3S4", "space_group": "P-1", "property": "refractive index and optical absorption", "method": {"name": "r²SCAN by independent particles, moved to HSE06's gap, without excitons, local fields, phonons or spin–orbit coupling", "program": "dft", "known_error": "In our tests on 54 crystals with direct gaps over 1.2 eV, it missed the refractive index measured below the gap by 3% on average, while Abbe numbers were about a quarter too high, and absorption near the edge was often only half the measured."}, "notes": ["The onsets share the error of HSE06's gap. In our tests on 150 semiconductors to which it gave 1 to 4 eV, HSE06 missed the measured gap by 0.3 eV on average, and was up to about 1 eV too narrow in ionic ones.", "Coordinates of k are in the reciprocal axes of the conventional cell.", "The remaining notes are on the crystal's structure and ground state.", "The gap in r²SCAN is typically 20 to 30% too narrow, by our tests."], "caution": "Some of these results are doubtful; see the notes after them.", "structure": {"cell": {"a": 6.571, "b": 6.627, "c": 6.691, "alpha": 100.07, "beta": 90.94, "gamma": 98.09}, "sites": [["Mg", "2i", 0.0167, 0.209, 0.3973], ["Mo", "2i", 0.2306, 0.4043, 0.0438], ["Mo", "2i", 0.4164, 0.5313, 0.7359], ["Mo", "2i", 0.4589, 0.7718, 0.1039], ["S", "2i", 0.1441, 0.7061, 0.902], ["S", "2i", 0.2028, 0.1731, 0.7101], ["S", "2i", 0.2688, 0.6232, 0.3872], ["S", "2i", 0.364, 0.1384, 0.2106]], "relaxed_in": "r²SCAN", "starting_structure": "a calculated one from the Alexandria database"}, "values": {"refractive_index_at_long_wavelengths": 3.49, "electronic_permittivity": 12.2, "refractive_index_at_589_nm": 4.4, "refractive_index_at_589_nm_by_polarisation": {"at 41° from b": 4.13, "at 40° from c": 4.32, "at 47° from a": 4.74}, "birefringence_at_long_wavelengths": 0.181, "birefringence_at_589_nm": 0.612, "abbe_number": null, "onset_of_direct_absorption_at_1_per_μm_eV": 2.08, "onset_above_band_gap_eV": 0.2, "onset_of_direct_absorption_at_10_per_μm_eV": 2.33, "direct_absorption_at_589_nm_per_μm": 1.6, "efficiency_of_an_ideal_solar_cell_0.5_μm_thick_by_direct_absorption_percent": 19.2}, "ground_state": {"method": "r²SCAN", "program": "dft", "energy_above_hull_meV_per_atom": 0, "magnetic_order": "none"}, "notes_on_the_results": {"notes": ["Every transition is moved up by 0.57 eV, which makes the least direct gap 2.01 eV, as in HSE06. The band gap in HSE06 is 1.89 eV, and without phonons nothing is absorbed between the two.", "The transition across r²SCAN's least direct gap, at a point near k = (−0.12, 0.2, 0.43), is weak: its Kane energy 2|p|²/m is 0.11 eV, as a mean over polarisations. The first transition at that point whose mean Kane energy is 1 eV or more lies 1.90 eV higher.", "Some polarisation reaches 1 per μm at 2.05 eV, and at 2.14 eV all of them do, a spread of 0.09 eV. The first polarisation lies at 41° from c and the last at 38° from c, 77° apart.", "Up to 9 eV, the mean ε₂, smoothed, has a peak of 16 at 3.1 eV.", "Light of 589 nm lies above the direct gap, so the index there is the real part of a complex one, which we haven't tested and which can change fast with the wavelength. The mean index rises by 0.5271 from 656 to 486 nm, for an Abbe number of 6.5, which doesn't count, since the crystal absorbs at or near those wavelengths.", "Sunlight (AM1.5G) offers 17.2 mA/cm² above the band gap of 1.89 eV, of which a film 500 nm thick on a mirror, with no reflection at its front, absorbs 13.2 by direct transitions. With only the radiative loss of a perfect absorber with that gap, a film's efficiency would be 19.2%."]}, "run_times": {"this_property": ["HSE06 single point with band energies (16 atoms, 60 k-points, bands at 15 k-points): 47 s on 16 vCPUs (AMD EPYC).", "r²SCAN single point with independent-particle optics, 2 runs (16 atoms, 60 k-points): 35 s (1 k-point for the optics, 52 empty bands) and 10 min (87 empty bands) on 4 vCPUs (AMD EPYC).", "Together these used 56 vCPU-minutes."]}}